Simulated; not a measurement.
{"formula": "K2Mn2US6", "space_group": "C2/m", "property": "plasma frequency and Fermi velocity", "method": {"name": "r²SCAN", "program": "The DFT code and BoltzTraP2 26.3.1", "known_error": "In our tests on 28 metals, its plasma frequencies missed the measured ones by 13% in the median and were mostly too high, most of all in the magnets Fe and FeSn, at 1.7 and 2.6 times the measured."}, "notes": ["In reality an actinide's 5f bands are much changed by spin–orbit coupling and by correlation, which are left out, so these figures are only a rough guide wherever those bands reach the Fermi level.", "These are the figures of the magnetic order that is given, and can change much with that order.", "The remaining notes are on the crystal's structure and ground state.", "A partly filled 5f shell has several states in r²SCAN, and a calculation can end in one that is up to 0.1 eV per atom above the lowest, with another gap and another ranking of the magnetic orders.", "The ground state's moments on uranium are the spins alone, without the orbital moments that spin–orbit coupling brings. The real moments on uranium, and their order, may be quite different, or they may vanish.", "r²SCAN puts the filled 5f levels of uranium too high and the empty ones too low, which can close a gap, and then makes its magnetic order unreliable.", "r²SCAN can give a metal moments that are too large, or that the real one lacks, and can choose the wrong order."], "caution": "Some of these results are doubtful; see the notes after them.", "structure": {"cell": {"a": 6.596, "b": 10.974, "c": 7.908, "beta": 107.33}, "sites": [["K", "4g", 0, 0.1652, 0], ["Mn", "4h", 0, 0.3314, 0.5], ["U", "2c", 0, 0, 0.5], ["S", "4i", 0.2869, 0, 0.3205], ["S", "8j", 0.2219, 0.1745, 0.6917]], "relaxed_in": "r²SCAN", "starting_structure": "a calculated one from the Alexandria database"}, "values": {"plasma_frequency_eV": null, "rms_fermi_velocity_1e5_m_per_s": null, "resistivity_times_mean_free_path_1e-16_ohm_m2": null, "spin_polarisation_of_current_percent": null}, "ground_state": {"method": "r²SCAN", "program": "dft", "energy_above_hull_meV_per_atom": 3, "magnetic_order": "ferromagnetic", "kind_of_order_is_decided_in_this_method": false}, "notes_on_the_results": {"notes": ["BoltzTraP2 interpolated the bands from 12690 irreducible k-points. The sums over the Fermi surface are at 300 K, without spin–orbit coupling. The plasma frequency is Drude's, unscreened. All electrons are taken to have one mean free path λ, which isn't calculated. Correlations that make electrons heavier are left out. The figures below failed a check, so they are only a guide, and aren't given as values.", "The plasma frequency is 1.62 eV along b, 0.29 along a and 0.11 normal to the ab plane, with a root mean square of 0.96. The root-mean-square velocity is 2.43 × 10⁵ m/s.", "The resistivity times λ is 50.4 × 10⁻¹⁶ Ω m² along b, 1100 at 2° from a and 6500 at 2° from the normal to the ab plane, with a harmonic mean of 143. A product of over 999 isn't given as a value, since it is only rough, and the k-mesh's noise can make it far too low.", "The mean plasma frequency is 0.96 eV for the majority spin and 0.00 eV for the minority spin, which add in squares. In these sums the two spins have 0.15 and 0.00 states per eV and atom. With one relaxation time, the current's spin polarisation is 100%, in favour of the majority spin.", "These figures aren't settled: between the two densest k-meshes that were used, the lowest, the middle and the highest plasma frequency differ by 0.03, 0.04 and 0.11 eV, and their root mean square by 6%.", "A plasma frequency under 0.2 eV may be mostly the k-mesh's noise.", "The remaining notes are on the crystal's structure and ground state.", "The magnetic order is undecided, since the lowest states are too close to rank with confidence.", "The ground state's bands, in r²SCAN, touch or overlap only slightly, and that functional can close a real gap."]}, "run_times": {"this_property": ["r²SCAN single point with band energies, 36 runs (11 atoms, 384 k-points, spin-polarised): from 30 s (bands at 320 k-points) to 2.3 min (bands at 705 k-points) on 16 vCPUs, summing to 48 min.", "BoltzTraP2, band interpolation and Boltzmann transport, 4 runs (11 atoms, 3 bands): from 2 s (88 irreducible k-points) to 13 s (1,581 irreducible k-points) on 4 vCPUs (Intel Xeon), summing to 20 s.", "BoltzTraP2, band interpolation and Boltzmann transport, 2 runs (11 atoms, 3 bands): 45 s (4,575 irreducible k-points) and 7.2 min (12,690 irreducible k-points) on 32 vCPUs (Intel Xeon).", "Together these used 17 vCPU-hours."]}}